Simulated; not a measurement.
{"formula": "Ca3Mg2Sb4", "space_group": "C2/m", "property": "electric field gradients and quadrupole couplings", "method": {"name": "r²SCAN+rVV10", "program": "dft", "known_error": "In our tests on 74 crystals, 83 quadrupole couplings of various elements lay typically 10% from the measured ones, and within 25% four times in five, though small ones can be far off."}, "notes": ["The gradients are for atoms at rest. Vzz is the tensor's principal value of largest size. A coupling is the size of eQVzz/h, for the isotope's tabulated quadrupole moment Q (Stone, IAEA, INDC(NDS)-0833, 2021). A site's number counts its element's sites in the structure's order.", "Spin–orbit coupling is left out, which can move the gradients at and beside Sb. In our tests it moved some heavy elements' by next to nothing, and Bi's in Bi₂Se₃ by over half."], "caution": "Some of these results are doubtful; see the notes after them.", "structure": {"cell": {"a": 16.514, "b": 4.586, "c": 7.404, "beta": 112.9}, "sites": [["Ca", "2a", 0, 0, 0], ["Ca", "4i", 0.1397, 0, 0.5637], ["Mg", "4i", 0.3259, 0, 0.019], ["Sb", "4i", 0.212, 0, 0.2247], ["Sb", "4i", 0.4971, 0, 0.6913]], "relaxed_in": "r²SCAN+rVV10", "starting_structure": "a calculated one from the Alexandria database"}, "values": {"sites": {"Ca1": {"Vzz_1e21_V_per_m2": 1.61, "asymmetry": 0.83, "isotope": "43Ca", "quadrupole_coupling_size_MHz": 1.59, "highest_NQR_line_MHz": 0.316}, "Ca2": {"Vzz_1e21_V_per_m2": 1.11, "asymmetry": 0.41, "isotope": "43Ca", "quadrupole_coupling_size_MHz": 1.09, "highest_NQR_line_MHz": 0.23}, "Mg": {"Vzz_1e21_V_per_m2": 0.4, "asymmetry": 0.04, "isotope": "25Mg", "quadrupole_coupling_size_MHz": 1.94, "highest_NQR_line_MHz": 0.582}, "Sb1": {"Vzz_1e21_V_per_m2": 1.85, "asymmetry": 0.92, "Vzz_axis": "along b", "isotope": "121Sb", "quadrupole_coupling_size_MHz": 24.3, "highest_NQR_line_MHz": 6.52}, "Sb2": {"Vzz_1e21_V_per_m2": 42.1, "asymmetry": 0.04, "Vzz_axis": "towards a neighbouring Sb", "isotope": "121Sb", "quadrupole_coupling_size_MHz": 553, "highest_NQR_line_MHz": 166}}}, "ground_state": {"method": "r²SCAN+rVV10", "program": "dft", "energy_above_hull_meV_per_atom": 50, "magnetic_order": "none"}, "notes_on_the_results": {"notes": ["By Löwdin's projections, Sb1's p orbital along the axis of Vzz holds 1.51 electrons, and the two across it 1.52 each on average; Sb2's p orbital along the axis of Vzz holds 1.01 electrons, and the two across it 1.52 each on average. These counts move charge from anions to cations, so they compare only between sites with like neighbours, and to about 0.03 electron. In our tests such counts followed large changes of a gradient, but not always those of about 10%.", "At Ca1, Ca2 and Mg, a coarser mesh of k-points may change the gradient by up to a quarter, or by 0.04 × 10²¹ V/m² where it is small.", "Where the asymmetry is near 1, Vzz's sign and axis say little."]}, "run_times": {"this_property": ["r²SCAN+rVV10 single point with electric field gradients, 2 runs (9 atoms): 15 s (972 k-points) and 33 s (1,536 k-points) on 16 vCPUs (AMD EPYC).", "r²SCAN+rVV10 single point (9 atoms, 384 k-points): 19 s on 16 vCPUs (AMD EPYC).", "Together these used 18 vCPU-minutes."]}}